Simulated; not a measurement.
{"material": "amorphous DyLaO₃ on GaN", "family": "amorphous insulators on GaN and silicon carbide", "design": {"channel": "GaN", "host": "La", "guest": "Dy", "share": 0.5, "nitrogen": 0}, "what": "one cell of amorphous DyLaO₃", "formula": "Dy19La19O57", "method": "Quenched from the melt with the learned potential PET-MAD, which also gave the vibrations, and relaxed with its cell in r²SCAN (our DFT code). The gap with vibrations is from one snapshot, so its difference from the gap at rest is noisy. A gap is at Γ. It passes over one filled level for every 20 anions, and up to as many empty ones that are spread over fewer than ten atoms. The optical permittivity is from r²SCAN in VASP.", "check_against_measurements": {"summary": "Barriers for holes were compared with 18 photoemission values from three groups, mostly of simple oxides on GaN. A change of insulator within one group's values was 0.63 eV off, against 1.03 eV for predicting no change, but among the metal oxides alone it was hardly better than predicting no change. Barriers for electrons failed the same check (1.6 eV off, no better than no change), and oxynitrides, the interface's own dipole and the other properties are unchecked.", "properties": {"barrier for holes": {"bar": "missed, with an error in a change of 0.63 eV, where 0.5 was allowed and predicting no change gives 1.03", "least_change_taken_as_resolved": "0.65 eV"}}, "failed": {"barrier for electrons": "an error in a change of 1.63 eV, against a bar of 0.50 and 1.60 for predicting no change"}}, "known_limit": "Against 12 measured cases on GaN and SiC, ten of this method's conduction edges were within about 0.8 eV, as often high as low. MgO's was about 3 eV too low, and that of an oxide of Al and Ti 1.5 eV too high. So a change in the barrier for electrons between insulators was no better than predicting none. Where our DFT code holds a lanthanide's 4f shell in the core, it uses pslibrary's PAW files with an added f projector. That projector was set by agreement with VASP, so a repeat in VASP isn't wholly independent.", "caveats": ["The learned potential treated Dy as Y. DFT has Dy with its 4f shell in the core, so the edges leave out any 4f levels.", "By our own rule, a cell is partly crystallised if its cations' strongest Bragg peak is over half a perfect crystal's. Glassy ones have 0.15 to 0.4 of it, and some lie between.", "The hybrid's gaps of these glasses can miss those of real films by about 2 eV either way. Silica's is 9.9 eV against a measured 8.9 (Afanas'ev and Stesmans, 2000), and MgO's barriers on GaN are 2.3 eV for holes and 0.1 for electrons, against a measured 1.2 and 2.8 (Supardan and colleagues, 2019)."], "quench_ps": 13.8, "partly_crystallised": false, "density_g_cm3": 6.691, "optical_permittivity_zz": 3.847, "gap_ev": {"r2scan": 3.655, "hse06": 4.634, "dielectric_dependent_pbe0": 5.453, "dielectric_dependent_pbe0_with_vibrations": 5.295}, "cations": {"Dy": {"anions_around": 5.632, "median_bond_angstrom": 2.258}, "La": {"anions_around": 6.0, "median_bond_angstrom": 2.438}}, "largest_force_left_ev_angstrom": 0.032, "structure_from_learned_potential": {"lattice_angstrom": [[11.817, 0.0, 0.0], [0.0, 11.817, 0.0], [0.0, 0.0, 11.817]], "sites_fractional": [["O", 0.6041, 0.2379, 0.5584], ["Dy", 0.9506, 0.211, 0.2452], ["La", 0.1836, 0.6822, 0.4414], ["O", 0.8109, 0.4, 0.633], ["La", 0.73, 0.2133, 0.723], ["La", 0.3553, 0.3433, 0.2094], ["O", 0.878, 0.3796, 0.167], ["O", 0.6558, 0.5337, 0.134], ["Dy", 0.7275, 0.7299, 0.5693], ["O", 0.1303, 0.9403, 0.7824], ["Dy", 0.2655, 0.8799, 0.9007], ["La", 0.0707, 0.4835, 0.2183], ["La", 0.8327, 0.3048, 0.9901], ["O", 0.337, 0.7563, 0.0287], ["O", 0.6387, 0.0652, 0.8247], ["Dy", 0.9071, 0.7084, 0.3396], ["O", 0.3851, 0.9598, 0.2352], ["Dy", 0.169, 0.1668, 0.0724], ["La", 0.7392, 0.8554, 0.8555], ["O", 0.8953, 0.93, 0.7482], ["O", 0.9588, 0.1582, 0.0637], ["O", 0.1376, 0.1992, 0.8814], ["O", 0.8586, 0.0764, 0.3257], ["O", 0.3629, 0.8364, 0.7436], ["Dy", 0.4661, 0.8754, 0.0961], ["O", 0.3537, 0.0953, 0.717], ["La", 0.071, 0.7722, 0.077], ["La", 0.1981, 0.9666, 0.2946], ["Dy", 0.2512, 0.471, 0.6613], ["O", 0.2564, 0.5335, 0.3035], ["O", 0.5587, 0.4581, 0.337], ["La", 0.7522, 0.9443, 0.2166], ["O", 0.3532, 0.1968, 0.0764], ["Dy", 0.92, 0.4384, 0.4859], ["Dy", 0.7208, 0.1432, 0.4321], ["O", 0.62, 0.8282, 0.7029], ["Dy", 0.697, 0.3812, 0.2287], ["O", 0.4701, 0.2889, 0.8822], ["O", 0.4565, 0.9811, 0.5505], ["Dy", 0.343, 0.6313, 0.174], ["O", 0.6432, 0.9297, 0.0579], ["O", 0.3924, 0.5505, 0.7984], ["O", 0.3891, 0.4977, 0.0604], ["O", 0.147, 0.7189, 0.8789], ["La", 0.2434, 0.9345, 0.6126], ["La", 0.5375, 0.4738, 0.9263], ["O", 0.9042, 0.2106, 0.8195], ["O", 0.1751, 0.338, 0.1456], ["O", 0.1957, 0.4244, 0.8304], ["O", 0.3114, 0.6114, 0.5674], ["O", 0.5665, 0.7319, 0.4647], ["La", 0.1584, 0.2456, 0.4608], ["O", 0.9548, 0.6394, 0.1694], ["La", 0.4655, 0.6846, 0.6656], ["Dy", 0.4956, 0.9713, 0.7452], ["O", 0.7692, 0.3207, 0.3917], ["O", 0.2921, 0.8485, 0.4313], ["O", 0.6965, 0.3756, 0.8571], ["O", 0.0762, 0.398, 0.609], ["O", 0.6231, 0.0045, 0.3419], ["O", 0.8374, 0.8352, 0.4586], ["O", 0.7547, 0.7475, 0.228], ["O", 0.6593, 0.2538, 0.104], ["Dy", 0.4767, 0.8843, 0.3899], ["La", 0.4258, 0.1731, 0.5374], ["O", 0.8548, 0.69, 0.7066], ["Dy", 0.0295, 0.348, 0.7885], ["Dy", 0.6185, 0.6389, 0.305], ["Dy", 0.2523, 0.5735, 0.9296], ["O", 0.12, 0.1388, 0.259], ["Dy", 0.0129, 0.7783, 0.759], ["O", 0.1322, 0.0544, 0.4944], ["O", 0.0171, 0.5761, 0.406], ["O", 0.0188, 0.3333, 0.3706], ["La", 0.5314, 0.1412, 0.9962], ["O", 0.0725, 0.8098, 0.2897], ["O", 0.0848, 0.8025, 0.5877], ["La", 0.9443, 0.9691, 0.5436], ["O", 0.8169, 0.1093, 0.5778], ["O", 0.1504, 0.9684, 0.0373], ["O", 0.7726, 0.5833, 0.4313], ["La", 0.9996, 0.0466, 0.8857], ["O", 0.9065, 0.8004, 0.9623], ["O", 0.9227, 0.4602, 0.8864], ["Dy", 0.3075, 0.2437, 0.8148], ["O", 0.6351, 0.574, 0.6509], ["O", 0.1719, 0.6055, 0.0937], ["Dy", 0.7824, 0.5295, 0.7715], ["O", 0.484, 0.7427, 0.234], ["O", 0.3326, 0.2441, 0.38], ["La", 0.7987, 0.6344, 0.0571], ["O", 0.3105, 0.3066, 0.6322], ["O", 0.6849, 0.6411, 0.897], ["La", 0.6367, 0.4337, 0.5158], ["O", 0.4272, 0.9738, 0.934]]}, "structure_after_r2scan": {"lattice_angstrom": [[11.962, 0.106, 0.033], [0.106, 11.794, -0.394], [0.033, -0.394, 11.692]], "sites_fractional": [["O", 0.6054, 0.2347, 0.5559], ["Dy", 0.9275, 0.22, 0.2582], ["La", 0.1985, 0.68, 0.4475], ["O", 0.8158, 0.39, 0.6195], ["La", 0.7332, 0.207, 0.715], ["La", 0.3601, 0.3552, 0.2168], ["O", 0.8717, 0.3873, 0.1656], ["O", 0.649, 0.529, 0.1184], ["Dy", 0.7289, 0.7247, 0.5721], ["O", 0.1324, 0.9377, 0.7822], ["Dy", 0.266, 0.8782, 0.9011], ["La", 0.0705, 0.4871, 0.2202], ["La", 0.8336, 0.3034, 0.9846], ["O", 0.3421, 0.7539, 0.0232], ["O", 0.6359, 0.0673, 0.8214], ["Dy", 0.9039, 0.7078, 0.341], ["O", 0.3825, 0.9632, 0.2342], ["Dy", 0.159, 0.1684, 0.081], ["La", 0.7293, 0.8604, 0.877], ["O", 0.896, 0.8982, 0.7843], ["O", 0.9548, 0.1634, 0.0689], ["O", 0.1288, 0.2053, 0.8936], ["O", 0.8607, 0.0618, 0.3251], ["O", 0.3603, 0.8357, 0.7334], ["Dy", 0.47, 0.8753, 0.0961], ["O", 0.3536, 0.0959, 0.7341], ["La", 0.0545, 0.7837, 0.0832], ["La", 0.1976, 0.9708, 0.2919], ["Dy", 0.2557, 0.4701, 0.6789], ["O", 0.2682, 0.5318, 0.3002], ["O", 0.5584, 0.4577, 0.331], ["La", 0.7664, 0.925, 0.1975], ["O", 0.3374, 0.204, 0.0413], ["Dy", 0.9415, 0.4806, 0.5198], ["Dy", 0.7087, 0.1205, 0.4248], ["O", 0.6182, 0.8199, 0.7088], ["Dy", 0.691, 0.3794, 0.2159], ["O", 0.4778, 0.2928, 0.8766], ["O", 0.4566, 0.9871, 0.5504], ["Dy", 0.3425, 0.6417, 0.1784], ["O", 0.6383, 0.9415, 0.0534], ["O", 0.3924, 0.5533, 0.8034], ["O", 0.3849, 0.5013, 0.0643], ["O", 0.1379, 0.7218, 0.8773], ["La", 0.244, 0.9474, 0.6139], ["La", 0.5384, 0.4678, 0.9285], ["O", 0.9089, 0.2079, 0.8118], ["O", 0.179, 0.3306, 0.1792], ["O", 0.1977, 0.4258, 0.8492], ["O", 0.3105, 0.6015, 0.5742], ["O", 0.5685, 0.7321, 0.4673], ["La", 0.1568, 0.2567, 0.443], ["O", 0.9577, 0.6384, 0.1685], ["La", 0.4689, 0.6762, 0.667], ["Dy", 0.4951, 0.9669, 0.7405], ["O", 0.7514, 0.2802, 0.3546], ["O", 0.2936, 0.8449, 0.4185], ["O", 0.7036, 0.381, 0.8486], ["O", 0.0813, 0.4201, 0.6267], ["O", 0.6223, 0.9841, 0.3283], ["O", 0.8339, 0.8307, 0.4709], ["O", 0.7515, 0.7338, 0.2322], ["O", 0.6553, 0.2585, 0.0811], ["Dy", 0.4795, 0.8826, 0.3871], ["La", 0.4211, 0.1815, 0.55], ["O", 0.8919, 0.6401, 0.6599], ["Dy", 0.0371, 0.3477, 0.7962], ["Dy", 0.6173, 0.6357, 0.304], ["Dy", 0.2537, 0.5867, 0.9374], ["O", 0.1022, 0.1414, 0.2699], ["Dy", 0.0214, 0.7727, 0.7332], ["O", 0.1488, 0.066, 0.4894], ["O", 0.0299, 0.5906, 0.4028], ["O", 0.0017, 0.3502, 0.3824], ["La", 0.5284, 0.1378, 0.9872], ["O", 0.0353, 0.8441, 0.2938], ["O", 0.0894, 0.8155, 0.5708], ["La", 0.9535, 0.9737, 0.4891], ["O", 0.8145, 0.0914, 0.5683], ["O", 0.151, 0.9691, 0.0436], ["O", 0.7758, 0.5792, 0.4259], ["La", 0.9991, 0.0462, 0.8853], ["O", 0.869, 0.8236, 0.0306], ["O", 0.9221, 0.4608, 0.8927], ["Dy", 0.3045, 0.2467, 0.8436], ["O", 0.6414, 0.5674, 0.648], ["O", 0.1725, 0.6239, 0.1062], ["Dy", 0.7876, 0.5239, 0.7658], ["O", 0.4895, 0.7443, 0.2309], ["O", 0.3395, 0.252, 0.3827], ["La", 0.8035, 0.6192, 0.0565], ["O", 0.2972, 0.2995, 0.6466], ["O", 0.7114, 0.6575, 0.8891], ["La", 0.6554, 0.4214, 0.5029], ["O", 0.4316, 0.9606, 0.9328]]}, "run_times": ["r²SCAN and HSE06 on the channel's crystal in our DFT code (4 atoms): 11 s on 16 vCPUs (Intel Xeon).", "melt, quench and vibrations of the glass with PET-MAD, 6 runs (95 atoms): 1,650 to 1,878 s each on 4 vCPUs (AMD EPYC).", "r²SCAN relaxation of the glass in our DFT code, 6 runs (95 atoms): 185 to 616 s each on 16 vCPUs (AMD EPYC, Intel Xeon).", "levels of the glass in our DFT code, once with HSE06 and twice with dielectric-dependent PBE0, 6 runs (95 atoms): 263 to 731 s each on 16 vCPUs (AMD EPYC, Intel Xeon).", "melt and quench of the insulator on the channel with PET-MAD, 10 runs (277 atoms): 744 to 3,292 s each on 16 vCPUs (AMD EPYC, Intel Xeon).", "r²SCAN relaxation of the stack in our DFT code, 10 runs (367 atoms): 502 to 929 s each on 16 vCPUs (AMD EPYC, Intel Xeon)."]}